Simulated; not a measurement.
{"formula": "Cr8N", "space_group": "P4_2/mnm", "property": "altermagnetism and spin splitting", "method": {"name": "r²SCAN", "program": "The DFT code and BoltzTraP2 26.3.1", "known_error": "Its classing of a given order agreed with a second analysis for all 137 antiferromagnets in our tests, and r²SCAN overstated the largest splitting by 40% in the one metal that we set against photoemission (Yang et al., arXiv:2405.12575)."}, "notes": ["The remaining notes are on the crystal's structure and ground state.", "r²SCAN can give a metal moments that are too large, or that the real one lacks, and can choose the wrong order.", "r²SCAN puts the magnetic metals Cr, Fe and Co too low in energy beside many of their compounds, so this crystal's energy above the hull may be too high."], "structure": {"cell": {"a": 8.621, "c": 2.947}, "sites": [["Cr", "4f", 0.1583, 0.1583, 0], ["Cr", "4f", 0.3903, 0.3903, 0], ["Cr", "8i", 0.1143, 0.6303, 0], ["N", "2a", 0, 0, 0]], "relaxed_in": "r²SCAN", "starting_structure": "a guess, made by putting other elements into another crystal's structure, and relaxing or resizing it with learned potentials"}, "values": {"is_altermagnet": true, "largest_spin_moment_within_a_sphere_μB": 2.45, "wave_type": "d", "mean_splitting_in_the_top_1_eV_of_filled_states_eV": 0.081, "mean_splitting_in_the_bottom_1_eV_of_empty_states_eV": 0.026, "largest_splitting_in_those_filled_states_eV": 0.519, "largest_spin_polarisation_of_a_current_percent": 77, "is_clearly_below_other_sorts_of_order": null, "best_other_order_less_best_altermagnet_meV_per_magnetic_atom": 107}, "ground_state": {"method": "r²SCAN", "program": "dft", "energy_above_hull_meV_per_atom": 104, "magnetic_order": "antiferromagnetic"}, "notes_on_the_results": {"notes": ["In the calculated order, spins are opposed in all of the Cr1–Cr3 pairs at 2.46 Å and in all of the Cr3–Cr3 pairs at 2.58 Å. An element's sites are numbered as they come in the structure. The real crystal's pattern can be another.", "It is an altermagnet, of d-wave type. No translation or inversion takes one spin's atoms to the other's, but a fourfold screw rotation does. So the two spins' bands are split, with a sign that changes across two surfaces through Γ. Of the orders that were searched, the best that isn't an altermagnet lies 265 meV per Cr higher. An order that alternates from cell to cell is no altermagnet. For each of the 5 distinct ways to double the cell, the one that is most like this order was also run, with no atom moved from this order's own relaxed structure. The lowest of those, which alternates across the (100) planes, lies 107 meV per Cr higher. The energy that is given for the best other order counts the lowest of the doubled cells too.", "The splittings leave out spin–orbit coupling, and are between each band and the same band of the other spin at its k-point. A mean splitting is over a mesh of 1,009 k-points that is skewed to keep off the planes where symmetry allows no splitting. The largest splitting found in the top 1 eV of the filled states is 0.52 eV, between −1.30 and −0.79 eV from the Fermi level, at a point near k = (0.25, 0.25, 0.12). Bands are paired in order of energy, which understates a splitting where they cross. By BoltzTraP2, at 300 K and with one relaxation time for both spins, a current is polarised by up to 77%, one way along [1 1 0] and the other way along [1 −1 0]. Here k is in the reciprocal axes of the conventional cell."]}, "run_times": {"this_property": ["r²SCAN single point with band energies, 2 runs (18 atoms, 384 k-points, bands at 252 k-points, spin-polarised): 60 to 64 s each on 16 vCPUs (AMD EPYC).", "BoltzTraP2, band interpolation and Boltzmann transport for one spin (18 atoms, 12 bands, 175 irreducible k-points): 3 s on 16 vCPUs (AMD EPYC).", "r²SCAN single point, 6 runs (spin-polarised): from 22 s (18 atoms, 320 k-points) to 1.9 min (36 atoms, 160 k-points) on 16 vCPUs (AMD EPYC), summing to 6.6 min.", "Together these used 2.3 vCPU-hours."]}}